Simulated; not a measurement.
{"formula": "CaCu2O4", "space_group": "I4_1/a", "property": "elastic stiffness", "method": {"name": "r²SCAN, from the stresses under strains of about 1% with the atoms relaxed, at 0 K", "program": "dft", "known_error": "In our tests of r²SCAN on semiconductors and insulators without moments, the bulk modulus was typically 6% from the measured one (167 crystals), and the shear modulus 4%, mostly too high (57)."}, "notes": ["The constants are the independent ones, in Voigt's notation, with x along a and y in the plane of a and b.", "The first three moduli are a polycrystal's, as Hill's means of Reuss's and Voigt's bounds, and they give the sound speeds and the Debye temperature. The hydrostatic bulk modulus is a single crystal's, in the limit of zero pressure. The minimum conductivity is Cahill's estimate of what vibrations alone would carry in the same solid fully disordered, at high temperature, and isn't the crystal's.", "An elastically stable crystal can still have unstable vibrations.", "The remaining notes are on the crystal's structure and ground state.", "In our tests on oxides and fluorides of Cu or Ag that is beyond divalent, the gap in r²SCAN was typically 45 to 65% narrower than HSE06's, which may itself be too wide."], "caution": "The crystal's structure or ground state is in some doubt; see the notes after the results.", "values": {"bulk_modulus_GPa": 132, "shear_modulus_GPa": 59.9, "young_modulus_GPa": 156, "poisson_ratio": 0.3, "elastically_stable": true, "elastic_constants_GPa": {"C11": 188, "C12": 72.0, "C13": 92.3, "C33": 361, "C44": 63.6, "C66": 43.1, "C16": 22.4}, "density_g_per_cm3": 5.02, "hydrostatic_bulk_modulus_GPa": 125, "bulk_modulus_bounds_GPa": [125, 139], "shear_modulus_bounds_GPa": [53.7, 66.0], "universal_anisotropy_index": 1.3, "bulk_over_shear_modulus": 2.2, "young_moduli_along_x_y_z_GPa": [129, 129, 295], "linear_compressibilities_along_x_y_z_per_TPa": [3.5, 3.5, 0.98], "longitudinal_sound_speed_km_per_s": 6.49, "transverse_sound_speed_km_per_s": 3.45, "mean_sound_speed_km_per_s": 3.86, "debye_temperature_K": 518, "minimum_lattice_thermal_conductivity_W_per_m_K": 1.5}, "structure": {"origin_choice": 2, "cell": {"a": 5.705, "c": 9.392}, "sites": [["Ca", "4a", 0, 0.25, 0.125], ["Cu", "8d", 0, 0, 0.5], ["O", "16f", 0.1423, 0.0247, 0.3257]], "relaxed_in": "r²SCAN", "starting_structure": "a calculated one from the Materials Project"}, "ground_state": {"method": "r²SCAN", "program": "dft", "energy_above_hull_meV_per_atom": 0, "magnetic_order": "none"}, "notes_on_the_results": {"notes": ["The remaining notes are on the crystal's structure and ground state.", "Learned potentials relaxed some other structures of this formula and put them higher, and DFT didn't calculate them, so one may still be lower."]}, "run_times": {"this_property": ["r²SCAN relaxation in a fixed cell for the elastic constants, 2 runs (14 atoms, 300 k-points): 3 s (1 step) and 11 s (4 steps) on one H100 GPU.", "r²SCAN relaxation in a fixed cell for the elastic constants, 3 runs (14 atoms, 300 k-points): from 22 s to 92 s (both of those: 4 steps) on 16 vCPUs (Intel Xeon), summing to 3.2 min.", "Together these used 51 vCPU-minutes and 14 s of an H100."]}}